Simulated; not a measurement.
{"formula": "IrTe2", "space_group": "P-3m1", "property": "plasma frequency and Fermi velocity", "method": {"name": "r²SCAN+rVV10", "program": "The DFT code and BoltzTraP2 26.3.1", "known_error": "In our tests on 28 metals, its plasma frequencies missed the measured ones by 13% in the median and were mostly too high, most of all in the magnets Fe and FeSn, at 1.7 and 2.6 times the measured."}, "notes": ["BoltzTraP2 interpolated the bands from 351 irreducible k-points. The sums over the Fermi surface are at 300 K, without spin–orbit coupling. The plasma frequency is Drude's, unscreened. All electrons are taken to have one mean free path λ, which isn't calculated. Correlations that make electrons heavier are left out.", "The remaining notes are on the crystal's structure and ground state.", "A real form can lie above another if it is made at high pressure or temperature. DFT can also misrank two forms, as r²SCAN puts rutile above anatase, and hcp Co above bcc."], "structure": {"cell": {"a": 3.942, "c": 5.427}, "sites": [["Ir", "1a", 0, 0, 0], ["Te", "2d", "1/3", "2/3", 0.2519]], "relaxed_in": "r²SCAN+rVV10", "starting_structure": "a calculated one from the Materials Project"}, "values": {"plasma_frequency_eV": 5.02, "rms_fermi_velocity_1e5_m_per_s": 6.44, "resistivity_times_mean_free_path_1e-16_ohm_m2": 13.4, "lowest_plasma_frequency_eV": 3.97, "highest_plasma_frequency_eV": 5.47, "resistivity_times_mean_free_path_along_best_axis_1e-16_ohm_m2": 11.3, "resistivity_times_mean_free_path_along_worst_axis_1e-16_ohm_m2": 20.8}, "measured": ["The measured plasma energy is about 4.84 eV, in the basal plane, at 300 K, by optical reflectance, on a single crystal (Fang et al., arXiv:1203.4061, 2012).", "Measured: plasma energy 4.84 eV (single crystal, in the basal plane, 300 K, reflectance)."], "ground_state": {"method": "r²SCAN+rVV10", "program": "dft", "energy_above_hull_meV_per_atom": 37, "magnetic_order": "none"}, "notes_on_the_results": {"notes": ["The plasma frequency is 5.47 eV in the ab plane and 3.97 along c, with a root mean square of 5.02.", "The resistivity times λ is 11.3 × 10⁻¹⁶ Ω m² in the ab plane and 20.8 along c, with a harmonic mean of 13.4.", "The remaining notes are on the crystal's structure and ground state.", "The crystal lies 37 meV per atom above another structure of this formula, one from the Materials Project in space group C2/m."]}, "run_times": {"this_property": ["r²SCAN+rVV10 single point with band energies, 3 runs (3 atoms, 800 k-points): from 8 s (bands at 131 k-points) to 12 s (bands at 320 k-points) on 4 vCPUs (AMD EPYC), summing to 30 s.", "BoltzTraP2, band interpolation and Boltzmann transport, 2 runs (3 atoms, 3 bands): 8 s (351 irreducible k-points) and 9 s (131 irreducible k-points) on 4 vCPUs (AMD EPYC).", "Together these used 3.1 vCPU-minutes."]}}